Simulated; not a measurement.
{"step": "Ir(acac)(CO)2* → Ir(CO)2* + acac*", "abbreviations": {"acac": "acetylacetonate, C5H7O2"}, "face": "IrSi(011)", "about": "Part of a network of reactions for the thermal atomic layer deposition of IrSi on itself. The slab was cut from the crystal at rev-vdW-DF2's lattice (a = 5.556, b = 3.295, c = 6.265 Å), and is 7.4 Å thick, with its lowest 50% of atoms held and Si outermost. In rev-vdW-DF2 it had the lowest surface energy, by only 1 to 3%, of 38 endings of 9 low-index faces that aren't polar, each in its smallest cell, at chemical potentials midway between those of the film's equilibria with its two neighbouring solids. In rev-vdW-DF2's tests of this slab with Cl, CO and an adatom, a finer k-mesh than the energies' moved an energy of adsorption by up to 0.03 eV (1.6%), and more held layers by 0.07 eV (4.1%), where the percentages are of those energies' mean size.", "method": "Plane-wave PAW DFT in our DFT code. rev-vdW-DF2 made the structures and vibrations, from starts that learned potentials proposed, and r²SCAN+rVV10, optB88-vdW and RPBE are single points on those structures. optB88-vdW is close kin to rev-vdW-DF2, so their agreement shows little, and RPBE has no dispersion, so it binds large fragments too weakly. A star marks what is adsorbed. Each fragment is alone in its cell on a clean face, where a film that grows is crowded and rough. Energies are electronic, with no zero-point energy unless they say so. The slab is Ir48Si48, with its lowest 48 atoms held, in a cell of 1.57 nm² by 25 Å, with a dipole correction. Its k-mesh is 2×2 shifted for structures and 2×2 shifted for energies, which are extrapolated from a Gaussian smearing of 0.2 eV. Each energy had a search for lower electronic states. rev-vdW-DF2's also tested for a magnet, and the other methods have spin only where it found one. Wavenumbers are with the slab held still, so by the reduced mass the stretch of a bond to one of its atoms is too low, by up to about half where that atom is much the lighter. Reactants and products are each at their lowest found, and apart, from runs that aren't among those timed here. For a metal complex that any cycle doses, a whole silane, H2, O2, O3 and N2O, that is only among the forms in which it lands from the gas. Free molecules and solids were relaxed in rev-vdW-DF2 too, in cells and meshes of their own, and each method has one cutoff for them and the slab. Atoms count as bonded within 1.22 times the sum of their covalent radii plus 0.1 Å, and hollows of different stacking aren't told apart.", "search": "The learned potential PET-MAD began 32 scans, and refined the lowest, which it also tried at 24 other places. Another learned potential climbed from 32 copies of the lowest tops. DFT tried 3 of the lowest paths, and a lower one may exist. Moves between sites and conformers are taken to be faster than the step. One calculator jumped between all these structures, which is the likely cause of any warning on its trajectory's energy.", "known_errors": ["Against 15 barriers of small molecules on Ru, Rh, Ir and NiAl, derived from measurements (three are those of functionals that match molecular beams, one of them RPBE), the mean absolute error was 0.41 eV (46% of the mean size) in rev-vdW-DF2, 0.50 (55%) in r²SCAN+rVV10, 0.35 (39%) in optB88-vdW and 0.16 (18%) in RPBE. On average rev-vdW-DF2 put the 7 from the gas 0.56 eV (77%) too low, the 5 splittings on the surface 0.29 eV (31%) too low and the 3 recombinations 0.28 eV (22%) too high. In rev-vdW-DF2, 29 differences between them of over 0.2 eV (0.87 on average) were 58% off, and 86% had the right sign. So rev-vdW-DF2 missed our pass mark (0.2 eV and 25%, with differences under 50% off and 85% right in sign). RPBE met it. Trends between faces are barely tested. No measured case had a halogen, a precursor or a large ligand, or was on Mo or a silicide.", "In all 26 whole reactions that were checked against tabulated enthalpies (of metal halides, carbonyls and RuO₄), all four methods put the way from the gaseous precursor to the film too far uphill, by a mean 1.6 to 1.9 eV a molecule (47% to 57% of the mean size). Their spread doesn't show this error, and how it's shared among the steps is unknown.", "A random 162 steps were searched again on PET-MAD alone, about three times as hard and from another seed. In rev-vdW-DF2 its top was over 0.1 eV lower (about 14% of a typical barrier) in 24, and that much higher in 11. Only 10 of the lower ones were converged saddles that lead to the products, and those were at most 0.5 eV lower.", "As a test of the program alone, VASP made r²SCAN+rVV10 single points on the same structures for 1099 steps of smaller fragments without spin. Its barriers differed from our DFT code's by a mean 0.004 eV (0.6% of their mean size), and by at most 0.03."], "outcome": "The top is a saddle that was converged on DFT's forces, with a negative curvature along its mode. DFT relaxations from its two sides gave the structures before and after it. Those could stop at 0.05 eV/Å, so either may be a shelf and no true minimum.", "top_above_the_reactants_eV": {"rev-vdW-DF2": 0.16, "r²SCAN+rVV10": 0.26, "optB88-vdW": 0.08, "RPBE": -0.05, "range": "0.31 eV, 225% of their mean size (0.18 eV without RPBE)"}, "top_above_the_free_molecule_eV": {"rev-vdW-DF2": -2.6, "r²SCAN+rVV10": -3.08, "optB88-vdW": -2.56, "RPBE": -0.73, "range": "2.35 eV, 105% of their mean size (0.52 eV without RPBE)", "signs": "agree"}, "reaction_energy_eV": {"rev-vdW-DF2": -1.32, "r²SCAN+rVV10": -1.43, "optB88-vdW": -1.2, "RPBE": -1.1, "range": "0.33 eV, 26% of their mean size (0.23 eV without RPBE)", "signs": "agree"}, "rates": {"about": "By transition-state theory, at kT/h over the highest in free energy of the top and the two sides, with no tunnelling, diffusion or count of equivalent paths. Where two fragments meet, a constant is per site, and is to be multiplied by both coverages. The adsorbate's atoms vibrate harmonically on a rigid slab, with imaginary modes and those under 50 cm⁻¹ raised to that, which understates the entropy of what is loosely bound.", "°C": [200, 300, 400], "forward": {"rev-vdW-DF2_zero_point_change_to_the_top_eV": -0.03, "rev-vdW-DF2_prefactor_over_the_top_at_300_°C_per_s": "4.9e+13", "log10_rate_constant_per_s": {"rev-vdW-DF2": [12.2, 12.5, 12.7], "r²SCAN+rVV10": [11.1, 11.6, 12.0], "optB88-vdW": [13.0, 13.1, 13.1], "RPBE": [13.0, 13.1, 13.1], "range": [1.9, 1.5, 1.1], "range_without_RPBE": [1.9, 1.5, 1.1]}}, "backward": {"rev-vdW-DF2_zero_point_change_to_the_top_eV": -0.03, "rev-vdW-DF2_prefactor_over_the_top_at_300_°C_per_s": "4.3e+14", "log10_rate_constant_per_s": {"rev-vdW-DF2": [-1.0, 1.8, 3.8], "r²SCAN+rVV10": [-3.2, 0.0, 2.2], "optB88-vdW": [1.2, 3.5, 5.1], "RPBE": [2.2, 4.3, 5.9], "range": [5.4, 4.3, 3.7], "range_without_RPBE": [4.4, 3.5, 2.9]}}, "from_the_gas": {"about": "Of an ideal gas that is trapped at every collision, and then either leaves or takes this step, on 15 sites a nm².", "collisions_per_site_and_s_at_10_Pa": [4300.0, 3900.0, 3600.0], "log10_chance_per_collision": {"rev-vdW-DF2": [0.0, 0.0, 0.0], "r²SCAN+rVV10": [0.0, 0.0, 0.0], "optB88-vdW": [0.0, 0.0, 0.0], "RPBE": [-0.1, -0.4, -1.0], "range": [0.1, 0.4, 1.0], "range_without_RPBE": [0.0, 0.0, 0.0]}}}, "in_rev-vdW-DF2": {"apart": {"Ir(acac)(CO)2*": "Ir to 2 Ir and 1 Si; O to 1 Si (×2); C to 1 Ir and 1 Si", "Ir(CO)2*": "Ir to 4 Ir and 2 Si", "acac*": "C to 1 Ir (×3); O to 1 Si (×2)"}, "along_the_path": {"before": {"eV_against_the_top_on_the_structures_mesh": -0.16, "parting_Ir1–O15_Å": 2.15, "bonded": "Ir to 3 Ir and 2 Si; O to 1 Si; C to 1 Ir"}, "top": {"eV_against_the_top_on_the_structures_mesh": 0.0, "parting_Ir1–O15_Å": 2.6, "bonded": "Ir to 4 Ir and 2 Si; O to 1 Si; C to 1 Ir"}, "after": {"eV_against_the_top_on_the_structures_mesh": -1.5, "parting_Ir1–O15_Å": 4.39, "bonded": "Ir to 4 Ir and 2 Si; O to 1 Si (×2)"}}, "at_the_top": {"bonds_to_the_slab_Å": {"Ir1–Si(s)": [2.3, 2.73], "Ir1–Ir(s)": [2.77, 2.86, 3.0, 3.06], "O7–Si(s)": [1.7], "C18–Ir(s)": [2.13]}, "own_bonds_Å": {"C2–C6": 1.49, "C6–O7": 1.35, "C6–C8": 1.37, "C8–C10": 1.45, "C10–C11": 1.51, "C10–O15": 1.25, "Ir1–C16": 1.86, "C16–O17": 1.16, "Ir1–C18": 2.0, "C18–O19": 1.18}, "bader_charge_e": -1.26, "bader_charges_e": {"Ir1": -0.06, "C2": 0.01, "C6": 0.59, "O7": -1.34, "C8": -0.04, "C10": 0.89, "C11": -0.02, "O15": -1.1, "C16": 0.95, "O17": -1.1, "C18": 0.83, "O19": -1.1}, "work_function_eV": {"clean": 4.95, "with_it": 4.87}, "d_band_centre_of_the_bonded_atoms_when_clean_eV": -2.11, "largest_move_of_a_slab_atom_Å": 0.29, "wavenumbers_cm-1": "61i 41 48 52 65 70 79 85 91 98 104 135 137 147 188 191 227 345 358 364 420 445 462 464 498 508 524 540 612 630 787 906 915 988 991 1005 1015 1150 1211 1327 1331 1350 1407 1411 1415 1426 1510 1605 1801 1990 2891 2938 2972 2997 3035 3043 3094", "structure_Å": "Ir1 0.00 0.00 1.11; C2 4.74 -4.07 2.91; H3 4.58 -4.91 3.59; H4 5.16 -4.44 1.96; H5 5.49 -3.38 3.34; C6 3.49 -3.32 2.65; O7 3.66 -2.22 1.88; C8 2.27 -3.70 3.13; H9 2.21 -4.64 3.68; C10 1.07 -2.89 3.04; C11 -0.27 -3.49 3.38; H12 -0.23 -4.59 3.49; H13 -1.00 -3.22 2.61; H14 -0.63 -3.06 4.33; O15 1.15 -1.69 2.71; C16 -0.89 0.17 2.74; O17 -1.41 0.29 3.76; C18 1.73 0.93 1.51; O19 2.29 1.57 2.33; Si(s) 0.12 -0.18 -1.61; Ir(s) 0.83 -2.34 -0.69; Ir(s) 0.27 2.19 -0.93; Ir(s) 2.31 0.22 -0.41; Ir(s) -1.82 -1.33 -0.65; Si(s) -1.73 1.08 0.05; Si(s) 3.16 -2.00 0.27"}}, "notes": ["In RPBE the top lies below the reactants or the products, so the barrier is only the rise to the higher of those."], "run_times": ["a search for a fragment's poses with the learned potential PET-MAD (115 atoms): 2,144 s on 16 vCPUs (AMD EPYC).", "a search for a step's saddles with the learned potential PET-MAD (115 atoms): 1,351 s on 16 vCPUs (AMD EPYC).", "rev-vdW-DF2 search for a saddle and its ends in our DFT code, with the learned potential PET-MAD choosing the steps (115 atoms): 1,828 s on 16 vCPUs (AMD EPYC).", "rev-vdW-DF2 relaxation of a slab in our DFT code (96 atoms): 55 s on 16 vCPUs (AMD EPYC).", "rev-vdW-DF2 single point on a slab in our DFT code, with a search for lower electronic states, 3 runs (96 to 115 atoms): 29 to 500 s each on 16 vCPUs (AMD EPYC, Intel Xeon).", "r²SCAN+rVV10 single point on a slab in our DFT code, with a search for lower electronic states, 2 runs (96 to 115 atoms): 116 to 282 s each on 16 vCPUs (AMD EPYC, Intel Xeon).", "optB88-vdW single point on a slab in our DFT code, with a search for lower electronic states, 2 runs (96 to 115 atoms): 31 to 47 s each on 16 vCPUs (AMD EPYC).", "RPBE single point on a slab in our DFT code, with a search for lower electronic states, 2 runs (96 to 115 atoms): 21 to 72 s each on 16 vCPUs (AMD EPYC, Intel Xeon).", "searches for saddles and their ends with a learned potential, and not DFT (115 atoms): 50 s on one shared H100.", "rev-vdW-DF2 force constants of an adsorbate by finite differences in our DFT code, 4 runs (115 atoms): 651 to 1,788 s each on 16 vCPUs (AMD EPYC, Intel Xeon)."]}